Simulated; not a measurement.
{"formula": "Ho3AlC", "space_group": "Pm-3m", "property": "Seebeck coefficient against doping and temperature", "of": {"carriers": "holes"}, "method": {"name": "Boltzmann equation at a constant relaxation time, on HSE06's bands without spin–orbit coupling, as our own script fitted them to its levels and r²SCAN's", "program": "Our DFT code and BoltzTraP2 26.3.1", "known_error": "In our tests on five undoped semimetals at 300 K, it had the wrong sign in two, and missed the measured coefficients by 8 to 79 μV/K, while it gave another, Fe₂VAl, a false gap of about 1 eV. In later tests with our DFT code on ScAs and WSi₂, whose bands overlap by over 1 eV, it had the right signs, and missed their small coefficients by up to 7 μV/K. Our only test on a doped crystal whose bands overlap by over 0.1 eV in r²SCAN was Cu₃SbSe₄, which is really a semiconductor, and there it missed measured coefficients by up to 370 μV/K. Those tests were with spin–orbit coupling."}, "notes": ["BoltzTraP2 interpolated the bands from 223 k-points that symmetry leaves distinct, and misses further points near the edges by about 1 meV.", "Each mass is that of one parabolic band with as many holes and the same conductivity or Seebeck coefficient. Those are of the holes alone, and count the undoped crystal's own among them.", "While one sign of carrier conducts, the coefficient depends on how the relaxation time changes with energy, and not on its length. The second set of values has scattering in proportion to the density of states, which in doped crystals missed measurements by more, nearly always falling short, and sometimes had the wrong sign. Among undoped semimetals it had the measured sign in CoSi, NbP, NbAs, TaAs and ScAs, but on r²SCAN's bands not in Fe₂VAl.", "Doping only moves the Fermi level in the static crystal's bands, which is crude at 10²¹ per cm³. Phonon drag and polarons are left out, and whether the crystal can be so doped or so heated isn't calculated.", "The remaining notes are on the crystal's structure and ground state.", "Ho is calculated as trivalent, with its 4f electrons held in the core, so their moment and levels are left out. Its PAW file is pslibrary's, regenerated with an added f projector that was set by agreement with VASP."], "caution": "Some of these results are doubtful; see the notes after them.", "values": {"net_doping_per_cm3": [1e+18, 1e+19, 1e+20, 1e+21], "seebeck_coefficient_microvolt_per_K": {"300 K": [-32, -30, -10, 36], "600 K": [-31, -30, -11, 72], "900 K": [-24, -23, -8, 89]}, "seebeck_coefficient_with_scattering_by_density_of_states_microvolt_per_K": {"300 K": [11, 11, 15, -27], "600 K": [4, 5, 7, -33], "900 K": [-9, -9, -7, -28]}, "conductivity_over_relaxation_time_1e18_per_ohm_m_s": {"300 K": [18, 18, 16, 37], "600 K": [21, 21, 20, 36], "900 K": [25, 25, 25, 35]}, "undoped_seebeck_coefficient_microvolt_per_K": {"300 K": -32, "600 K": -31, "900 K": -25}, "undoped_seebeck_coefficient_with_scattering_by_density_of_states_microvolt_per_K": {"300 K": 11, "600 K": 4, "900 K": -9}, "undoped_conductivity_over_relaxation_time_1e18_per_ohm_m_s": {"300 K": 18, "600 K": 21, "900 K": 25}, "undoped_carriers_of_each_sign_per_cm3": {"300 K": 1e+20, "600 K": 1.5e+20, "900 K": 2.3e+20}, "fermi_level_below_the_valence_band_top_eV": {"300 K": [0.13, 0.13, 0.16, 0.4], "600 K": [0.14, 0.14, 0.17, 0.38], "900 K": [0.14, 0.14, 0.16, 0.33]}, "conductivity_mass_in_electron_masses": {"300 K": [0.44, 0.44, 0.46, 0.77], "600 K": [0.49, 0.49, 0.51, 0.79], "900 K": [0.6, 0.61, 0.62, 0.87]}, "seebeck_mass_in_electron_masses": {"300 K": [0.64, 0.64, 0.66, 1.2], "600 K": [0.7, 0.7, 0.72, 1.3], "900 K": [0.88, 0.89, 0.92, 1.5]}, "highest_power_factor_over_relaxation_time_1e10_W_per_m_K2_s": {"300 K": 4.8, "600 K": 19, "900 K": 28}, "doping_at_that_power_factor_per_cm3": {"300 K": 1e+21, "600 K": 1e+21, "900 K": 1e+21}, "seebeck_coefficient_at_that_power_factor_microvolt_per_K": {"300 K": 36, "600 K": 72, "900 K": 89}, "overlap_of_these_bands_eV": 0.26}, "structure": {"cell": {"a": 4.839}, "sites": [["Ho", "3c", 0, 0.5, 0.5], ["Al", "1a", 0, 0, 0], ["C", "1b", 0.5, 0.5, 0.5]], "relaxed_in": "r²SCAN", "starting_structure": "a calculated one from the Materials Project"}, "ground_state": {"method": "r²SCAN", "program": "our DFT code", "energy_above_hull_meV_per_atom": 0, "magnetic_order_without_4f_moments": "none"}, "notes_on_the_results": {"notes": ["The bands are r²SCAN's, corrected by a fit to HSE06's own levels at 76 k-points. Near the edges the fit misses a point that is left out of it by about 8 meV, on average.", "The bands have an overlap of 0.26 eV, against an overlap of 0.18 eV in r²SCAN. A narrow gap or an overlap can change much with the method, and these results with it. The 4f electrons of Ho are held in the core. That leaves out their moments, which would scatter the carriers, and their levels, which may lie in the gap and trap them.", "Within 0.3 eV of their top, the valence bands have maxima at Γ (one valley).", "These bands leave out spin–orbit coupling, which our DFT code can't give with the PAW files that we made to hold 4f in the core. It would change the coefficient wherever it splits or moves a band's edge. In VASP's r²SCAN, the bands have an overlap of 0.15 eV with it, and an overlap of 0.19 eV without.", "If the real crystal has a gap, even HSE06 may leave it too narrow or closed, since the structure was relaxed without one, which can move the bonds that set it.", "The undoped crystal's own electrons and holes change the coefficient by 10 μV/K or more up to 10²⁰ per cm³ at 300 K, up to 10²⁰ at 600 K and up to 10²¹ at 900 K, and the second set's often at heavier doping and lower temperature too. Those values, of which some even have their sign reversed, hang on the overlap, and on giving electrons and holes the same relaxation time.", "The undoped values hang on the overlap, and the coefficient above all on the assumption that electrons and holes have the same relaxation time. At 300 and 600 K the two sets disagree even in its sign, so the bands alone don't settle it.", "The highest power factor is sought among the dopings of 10¹⁷ to 10²¹ per cm³ that give the coefficient the carriers' own sign, and leave the Fermi level within 0.5 eV of the overlap. At 300, 600 and 900 K it is still rising at one of those limits. At 300, 600 and 900 K its coefficient is under 100 μV/K in size, so the carriers' own conduction of heat would leave a poor thermoelectric.", "The remaining notes are on the crystal's structure and ground state.", "The ground state's bands, in r²SCAN, touch or overlap only slightly, and that functional can close a real gap."]}, "run_times": {"this_property": ["Our DFT code, r²SCAN single point with band energies, 7 runs (5 atoms, 500 k-points): from 6 s (bands at 5 k-points) to 10 s (bands at 64 k-points) on 4 vCPUs (AMD EPYC), summing to 56 s.", "Gaussian-process model of a hybrid's correction to the bands, 4 runs: 2 s each on 4 vCPUs (AMD EPYC), summing to 8 s.", "Our DFT code, HSE06 single point with band energies, 3 runs (5 atoms, 54 k-points, light settings): from 90 s (bands at 20 k-points) to 2.0 min (bands at 28 k-points) on 16 vCPUs (AMD EPYC), summing to 5.2 min.", "BoltzTraP2, band interpolation and Boltzmann transport (5 atoms, 8 bands, 223 irreducible k-points): 14 s on 4 vCPUs (AMD EPYC).", "BoltzTraP2, band interpolation and search for valleys (5 atoms, 8 bands, 223 irreducible k-points): 13 s on 4 vCPUs (AMD EPYC).", "Together these used 88 vCPU-minutes."]}}